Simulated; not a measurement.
{"defect": "a vacancy of Ga", "place": "0.1 Å into the GaAs from interface 1, the upper cation-terminated (001) face of GaAs under Al₂O₃", "stack": "Al₂O₃ on Ga-terminated GaAs(001)", "series": ["the Ga vacancy in a stack of Al₂O₃ on Ga-terminated GaAs(001), by its depth at interface 1, the upper cation-terminated (001) face of GaAs under Al₂O₃"], "model": "The clean cell has 257 atoms and is 11.3 × 11.3 Å in the plane. It repeats 18 Å of GaAs and 13 Å of amorphous Al₂O₃, with no vacuum. The cell is a periodic stack of 18 Å of GaAs(001), at its own r²SCAN lattice in the plane, and 13 Å of amorphous Al₂O₃, of about 3.2 g/cm³. The channel's two faces have 31 Ga–O and 2 Ga–H bonds. The film has just enough oxygen to close every shell. The learned potentials NEP89 and PET-MAD melted the film and cooled it over about 140 ps, with restraints that kept the faces' chosen bonds, the layers and a small dipole, and kept it from crystallising. It was chosen from several such quenches for a clean gap and a weak field in the channel, in r²SCAN. r²SCAN made and undid 24 defects in it, to let it settle, and relaxed its atoms and its period. A real interface has many local structures, and this is only one model.", "method": "Plane-wave PAW DFT in our DFT code, with waves that fade out about a cutoff of 510 eV and end at 561, the one k-point (¼, ¼, ¼) and 0.01 eV of Gaussian smearing. The meta-GGA r²SCAN and the screened hybrid HSE06 each relaxed all the atoms, at a fixed lattice. The learned potential PET-MAD, which knows no charge, relaxed 68 starts near this site and proposed 30 forms. Rough neutral single points, and then the relaxed states' orbitals, suggested which charges could be stable with the Fermi level between about -1.6 and 2.7 eV on HSE06's scale below. No charge past ±4 was tried, nor past ±2 in a cell that differs from the clean one only by an O atom or an added H. r²SCAN relaxed the likeliest forms, and some that were built by rule, with the charge +4, +3, +1, 0, −1, −2 or −3. In each charge that it held, it also relaxed any new form among the lowest two that another learned potential found from those forms and 32 or more distortions. That search had two rounds, whose starts and forms are counted together, repeats included. The second had more and other distortions, and handed up to twice as many forms to r²SCAN. In the end, in the model of the images, one Gaussian and its dipole were replaced, unless that gave a lower energy, by three Gaussian charges of either sign, at the defect's centre and 4 Å above and below it, which add up to its own and are fitted to the far atoms' potential. The forms were then ranked again. HSE06 relaxed the lowest of them and further starts, with the charge +1, 0, −1, −2 or −3. Each charge's lowest state was then solved again, in every functional, with a free spin and a search for lower electronic states. A charge counts only if it stays at the defect. Its periodic images are removed by this study's own solution of Komsa and Pasquarello's model, with a Gaussian charge and a fitted dipole between layers of calculated permittivity, lined up at the far atoms. As a check, HSE06 relaxed each state again in a cell of twice the area, without that search. A layer's band edges are calculated apart, in the same functional on a k-mesh, and lined up by the potential at its inner atoms. They are the bulk material's, and lack a thin layer's confinement, though a monolayer's are those of the lone sheet. A crystal's have r²SCAN's shift from spin–orbit coupling, which nothing else has, and a glass's lie in the tails of its bands. No energy has vibrations or temperature.", "known_errors": "Against 10 measured levels of dangling bonds at Si and SiC under SiO₂, HSE06 was 0.58 eV off on average (28% of the gap). That failed our check, as it did no better between like cases than predicting no change. On Si its +1/0 levels were on average 0.31 eV too low (28%), and its 0/−1 levels 0.13 eV too high (12%). On SiC those of a C adatom over a second-layer C, which may not be the measured centre, were 2.01 eV too high (62%). Against 46 measured levels of main-group defects in bulk crystals, placed in the middle of such stacks' channels, HSE06 gave a value for 43, and was 0.13 eV off on average (7% of the gap). That missed our marks, but beat predicting no change between like cases. Against 24 measured levels of transition metals placed likewise, HSE06 was 0.18 eV off on average (13% of the gap). That passed our check. Against 9 measured levels in insulators, which are less surely assigned, HSE06 gave a value for 7, and was 0.54 eV off on average (8% of the insulator's calculated gap), mostly too low. That missed our marks, but beat predicting no change between like cases. Against 36 measured valence offsets at insulators, HSE06 was 0.73 eV off on average (36% of their size), mostly too low. That missed our marks, but beat predicting no change between like cases. HSE06's isotropic hyperfine couplings were a median of 22% from 9 measured ones. That missed our marks, but beat predicting no change between like cases. This stack's HSE06 barrier for holes from GaAs into amorphous Al₂O₃, as a mean over its interfaces, is 0.04 eV (1%) under the median of 3 laboratories' measurements, which span 0.7 eV. This stack's HSE06 barrier for electrons from the valence edge of GaAs into amorphous Al₂O₃, as a mean over its interfaces, is 0.83 eV (24%) under the median of 2 laboratories' measurements. A 4×4 k-mesh moved r²SCAN's formation energies of seven defects by up to 0.03 eV (about 1%) in a stack on Si that is 12 Å wide, and a Si vacancy's by 0.18 eV (about 5%) in one of 11 Å. The search for forms had one round unless the method says two, and it can miss a lower one, above all in a glass. After one round, a harder search put some charge over 0.1 eV lower in r²SCAN in 18 of 70 random defects, by 0.55 eV on average (19% of those formation energies) and up to 1.3. After two, a third round did so in 8 of 50 others, by 0.47 eV on average (23% of those formation energies) and up to 1.0. A state with fewer than two unpaired electrons had our DFT code's light search for lower electronic states, and its standard one lowered none of 180 such states. In 139 defects, VASP's r²SCAN levels on the same structures differed by 0.02 eV on average (0.8% of the first layer's HSE06 gap).", "notes": ["In HSE06 these atoms have left their sites in the clean stack, by up to 3.0 Å: in charge +1, As92 and Ga103; in charge 0, O112 and O227; in charge −1 and −2, Ga103. The energies and levels of such a charge include that rearrangement.", "In charge −3 the atoms ended in different forms in HSE06 and r²SCAN, so part of their difference is one of structure.", "In HSE06's charge +1 one of the stack's own H atoms has left its bond (Ga103–H115), which makes another defect. Its energy and levels include that reaction.", "In a cell of twice the area, charge +1 relaxed to other bonds, which is part of its change there.", "In HSE06's charge 0 the atoms that have moved or rebonded reach nearly or right across the cell, so that form may need its own periodic images. ", "In the cell of twice the area, the stack rearranged far from the defect in charge −2, so that gives no check."], "conventions": "Edges, levels and orbitals count from each functional's own valence edge of GaAs, where that layer comes nearest to the defect. A formation energy has the Fermi level there, and exchanges atoms with α-Ga. A solid element has its r²SCAN structure, a dense k-mesh, and no spin unless it's Cr, Mn, Fe, Co or Ni. A hybrid's energy for a metal is a doubtful zero, as the program often warned there of an unstable state, and its search lowered Co and Ni by 0.1 to 0.3 eV an atom. Atoms keep their numbers in the clean stack. The near atoms' places count from the defect's centre, with z across the layers. Each is at its periodic image nearest that, so a bond may cross the cell's edge. An IAO charge is an atom's charge in our DFT code's intrinsic atomic orbitals. A distortion includes any shift of whole layers against each other, which so small a cell can exaggerate.", "the_site_in_the_clean_stack_in_HSE06": {"atoms": [{"atom": "Ga100", "bonds_angstrom": ["O 1.933", "O 1.974", "O 2.093", "As 2.584", "As 2.642"], "iao_charge": 0.82}], "distances_between_its_neighbours_angstrom": [2.61, 3.0, 3.02, 3.19, 3.51, 3.56]}, "band_edges_eV": {"HSE06": {"GaAs": {"valence": 0.0, "conduction": 1.25}, "amorphous Al₂O₃": {"valence": -2.76, "conduction": 2.68}}, "HISS": {"GaAs": {"valence": 0.0, "conduction": 1.62}, "amorphous Al₂O₃": {"valence": -3.27, "conduction": 3.24}}, "TASK": {"GaAs": {"valence": 0.0, "conduction": 1.56}, "amorphous Al₂O₃": {"valence": -2.34, "conduction": 3.77}}, "r²SCAN": {"GaAs": {"valence": 0.0, "conduction": 0.85}, "amorphous Al₂O₃": {"valence": -2.14, "conduction": 2.23}}, "G₀W₀ from HSE06, in the bulk crystal, on HSE06's scale, with no like correction to the defect's levels": {"known_error": "G₀W₀'s edges aren't shown to be better than the hybrids'. It has no vertex terms or vibrations, its gap of Si is 1.41 eV, or 26% over the 1.12 measured at room temperature, and a start from r²SCAN made seven crystals' gaps 6 to 15% narrower.", "GaAs": {"valence": -0.58, "conduction": 0.91}}}, "lowest held charges as the Fermi level rises through the gap of GaAs": {"HSE06": ["+1", "−1", "−3"], "HISS": ["+1", "−1", "−3"], "TASK": ["0", "−1", "−3"], "r²SCAN": ["−1", "−3"]}, "charge_transition_levels": [{"charges": "+1/0", "eV": {"HSE06": 0.46, "HISS": 0.38, "TASK": -0.34, "r²SCAN": 0.14}, "against GaAs": {"in the gap": ["HSE06", "HISS", "r²SCAN"], "under the valence edge": ["TASK"]}, "in_HSE06": {"both_charges_can_be_the_lowest": false, "note": "The two charges differ in their bonds, so the distortion and any relaxation energy include that rebonding, which may have a barrier.", "from the edges of GaAs, eV": {"over_valence": 0.46, "under_conduction": 0.79}, "from the edges of amorphous Al₂O₃, eV": {"over_valence": 3.22, "under_conduction": 2.22}}}, {"charges": "+1/−1", "eV": {"HSE06": 0.24, "HISS": 0.34, "TASK": -0.16, "r²SCAN": -0.02}, "against GaAs": {"in the gap": ["HSE06", "HISS"], "under the valence edge": ["TASK", "r²SCAN"]}, "in_HSE06": {"both_charges_can_be_the_lowest": true, "mass_weighted_distortion_angstrom_root_u": 29.7, "note": "The two charges differ in their bonds, so the distortion and any relaxation energy include that rebonding, which may have a barrier.", "from the edges of GaAs, eV": {"over_valence": 0.24, "under_conduction": 1.01}, "from the edges of amorphous Al₂O₃, eV": {"over_valence": 3.0, "under_conduction": 2.43}, "eV in a cell of twice the area": 0.3}}, {"charges": "0/−1", "eV": {"HSE06": 0.03, "HISS": 0.29, "TASK": 0.03, "r²SCAN": -0.18}, "against GaAs": {"in the gap": ["HSE06", "HISS", "TASK"], "under the valence edge": ["r²SCAN"]}, "in_HSE06": {"both_charges_can_be_the_lowest": false, "note": "The two charges differ in their bonds, so the distortion and any relaxation energy include that rebonding, which may have a barrier.", "from the edges of GaAs, eV": {"over_valence": 0.03, "under_conduction": 1.22}, "from the edges of amorphous Al₂O₃, eV": {"over_valence": 2.79, "under_conduction": 2.65}, "at the fixed atoms of charge 0": {"vertical_level_eV": 0.88, "relaxation_energy_eV": 0.86}}}, {"charges": "−1/−2", "eV": {"HSE06": 1.03, "HISS": 1.13, "TASK": 0.91, "r²SCAN": 0.69}, "against GaAs": {"in the gap": ["HSE06", "HISS", "TASK", "r²SCAN"]}, "in_HSE06": {"both_charges_can_be_the_lowest": false, "note": "The two charges differ in their bonds, so the distortion and any relaxation energy include that rebonding, which may have a barrier.", "from the edges of GaAs, eV": {"over_valence": 1.03, "under_conduction": 0.22}, "from the edges of amorphous Al₂O₃, eV": {"over_valence": 3.79, "under_conduction": 1.64}, "at the fixed atoms of charge −1": {"vertical_level_eV": 1.72, "relaxation_energy_eV": 0.69}, "at the fixed atoms of charge −2": {"vertical_level_eV": 0.43, "relaxation_energy_eV": 0.6}}}, {"charges": "−1/−3", "eV": {"HSE06": 0.94, "HISS": 1.07, "TASK": 0.67, "r²SCAN": 0.68}, "against GaAs": {"in the gap": ["HSE06", "HISS", "TASK", "r²SCAN"]}, "in_HSE06": {"both_charges_can_be_the_lowest": true, "mass_weighted_distortion_angstrom_root_u": 28.9, "note": "The two charges differ in their bonds, so the distortion and any relaxation energy include that rebonding, which may have a barrier.", "from the edges of GaAs, eV": {"over_valence": 0.94, "under_conduction": 0.31}, "from the edges of amorphous Al₂O₃, eV": {"over_valence": 3.71, "under_conduction": 1.73}, "eV in a cell of twice the area": 0.91}}, {"charges": "−2/−3", "eV": {"HSE06": 0.86, "HISS": 1.01, "TASK": 0.43, "r²SCAN": 0.66}, "against GaAs": {"in the gap": ["HSE06", "HISS", "TASK", "r²SCAN"]}, "in_HSE06": {"both_charges_can_be_the_lowest": false, "note": "The two charges differ in their bonds, so the distortion and any relaxation energy include that rebonding, which may have a barrier.", "from the edges of GaAs, eV": {"over_valence": 0.86, "under_conduction": 0.39}, "from the edges of amorphous Al₂O₃, eV": {"over_valence": 3.62, "under_conduction": 1.82}, "at the fixed atoms of charge −2": {"vertical_level_eV": 1.54, "relaxation_energy_eV": 0.68}, "at the fixed atoms of charge −3": {"vertical_level_eV": 0.59, "relaxation_energy_eV": 0.27}}}], "U = E(q+1) + E(q−1) − 2E(q), in eV, by q": {"0": {"HSE06": -0.43, "HISS": -0.08, "TASK": 0.37, "r²SCAN": -0.33}, "−1": {"HSE06": 1.0, "HISS": 0.84, "TASK": 0.88, "r²SCAN": 0.88}, "−2": {"HSE06": -0.17, "HISS": -0.12, "TASK": -0.47, "r²SCAN": -0.03}}, "charge_states": [{"charge": "+1", "formation_energy_eV": {"HSE06": 2.61, "HISS": 2.77, "r²SCAN": 2.98}, "in_HSE06": {"net_spin_moment_mu_B": 0, "atoms": [{"atom": "O112", "bonds_angstrom": {"As92": 1.83, "Al201": 1.921, "Ga103": 1.982}, "bond_angles_degrees": [103.6, 126.8, 127.5], "iao_charge": -0.75, "iao_charge_in_the_clean_stack": -0.86}, {"atom": "O107", "bonds_angstrom": {"Al172": 1.8, "As92": 1.807, "Ga99": 2.094}, "bond_angles_degrees": [109.1, 123.4, 124.6], "iao_charge": -0.77, "iao_charge_in_the_clean_stack": -0.81}, {"atom": "O222", "bonds_angstrom": {"Al201": 1.737, "Al215": 1.766, "Al172": 2.227}, "bond_angles_degrees": [88.0, 133.2, 138.4], "iao_charge": -0.92, "iao_charge_in_the_clean_stack": -0.87}, {"atom": "As91", "bonds_angstrom": {"Ga97": 2.434, "As92": 2.454, "Ga82": 2.464, "Ga83": 2.495}, "bond_angles_degrees": [85.9, 103.2, 112.6, 117.3, 118.1, 120.1], "iao_charge": -0.1, "iao_charge_in_the_clean_stack": -0.13}, {"atom": "As92", "bonds_angstrom": {"O107": 1.807, "O112": 1.83, "As91": 2.454}, "bond_angles_degrees": [99.1, 105.3, 112.1], "iao_charge": 0.96, "iao_charge_in_the_clean_stack": -0.12}, {"atom": "Ga84", "bonds_angstrom": {"H115": 1.582, "As74": 2.429, "As89": 2.474, "As75": 2.499}, "bond_angles_degrees": [105.4, 105.9, 106.8, 109.6, 114.5, 114.9], "iao_charge": 0.09, "iao_charge_in_the_clean_stack": 0.08}, {"atom": "Ga87", "bonds_angstrom": {"As79": 2.449, "Ga103": 2.462, "As76": 2.469, "As95": 2.535}, "bond_angles_degrees": [79.0, 105.6, 115.0, 115.3, 117.8, 122.6], "iao_charge": 0.03, "iao_charge_in_the_clean_stack": 0.1}, {"atom": "Ga103", "bonds_angstrom": {"O106": 1.874, "O112": 1.982, "Ga87": 2.462}, "bond_angles_degrees": [98.4, 119.8, 126.4], "iao_charge": 0.64, "iao_charge_in_the_clean_stack": 0.43}], "distances_across_the_defect_angstrom": {"O107–As92": 1.81, "O112–As92": 1.83, "As91–As92": 2.45, "O112–O222": 2.74, "O112–O107": 2.89, "O107–O222": 2.92}, "new_bonds_angstrom": {"Ga84–H115": 1.58, "Ga87–Ga103": 2.46, "As91–As92": 2.45, "As92–O107": 1.81, "As92–O112": 1.83, "Ga103–O112": 1.98, "Al137–O227": 2.03, "Al147–O211": 2.05, "Al172–O222": 2.23}, "broken_bonds_angstrom": {"Ga84–As92": 3.37, "Ga87–As92": 4.29, "As92–Ga103": 3.0, "As93–Ga103": 3.66, "Ga103–H115": 2.4, "O112–Al137": 3.32, "O160–Al217": 2.56, "Al181–O211": 2.61, "Al192–O255": 2.39, "Al201–O251": 3.0}, "largest_move_of_a_host_atom_angstrom": {"within 5 Å": 3.35, "beyond": 0.53}, "included_correction_for_periodic_images_eV": 0.11, "near_atoms_angstrom": {"O112": [0.94, -0.13, 0.16], "As92": [-0.48, -0.51, -0.93], "O107": [-1.85, -0.87, 0.19], "Al201": [0.95, 1.0, 1.71], "O222": [-0.75, 1.37, 1.71], "Ga103": [2.51, -0.69, -0.9], "As91": [-1.38, 1.49, -2.02], "Al172": [-2.67, 0.34, 1.23], "O113": [2.1, 2.3, 0.9], "O227": [1.53, -0.33, 2.85], "H115": [1.24, -2.18, -2.3], "O135": [-0.69, -2.12, 2.62], "O109": [-3.01, 2.01, 0.79], "Al215": [-1.67, 2.86, 1.92], "Ga99": [-2.74, -2.68, -0.38], "O106": [3.78, -0.73, 0.47], "O234": [-2.65, -0.06, 2.97], "Al150": [0.99, -2.11, 3.24], "Ga97": [-2.61, 3.09, -0.65], "Ga84": [0.17, -2.95, -3.17], "Ga83": [-2.88, -0.07, -3.25], "Ga82": [0.21, 2.91, -3.26], "Ga87": [3.15, 0.14, -3.13], "As89": [-1.33, -4.24, -1.68], "As75": [-1.32, -1.48, -4.53], "As76": [1.59, 1.41, -4.57], "As95": [4.63, 1.57, -1.64], "As79": [4.34, -1.38, -4.63], "As74": [1.45, -4.29, -4.73]}}, "change of HSE06's formation energy in a cell of twice the area, eV": 0.01, "higher_forms_without_the_electronic_search": {"HSE06": [{"eV_higher": 0.04, "net_spin_moment_mu_B": 0, "new_bonds_angstrom": {"Ga87–Ga103": 2.54, "As91–As92": 2.5, "As92–O107": 1.86, "As92–O112": 1.7, "Al147–O211": 2.19, "Al172–O222": 2.01, "O234–Al246": 2.18}, "broken_bonds_angstrom": {"Ga84–As92": 3.65, "Ga87–As92": 3.93, "As92–Ga103": 3.34, "O112–Al137": 3.38, "Al141–O214": 2.56, "Al181–O211": 2.72, "Al192–O255": 2.43, "Al201–O251": 2.97}}], "r²SCAN": [{"eV_higher": 0.47, "net_spin_moment_mu_B": 0, "new_bonds_angstrom": {"Ga82–Ga97": 2.59, "As91–As92": 2.46, "As91–O107": 1.96, "As91–O112": 1.73, "Al147–O211": 2.21, "Al172–O222": 2.09, "O234–Al246": 2.09}, "broken_bonds_angstrom": {"Ga82–As91": 3.82, "Ga83–As91": 4.39, "As91–Ga97": 3.68, "O112–Al137": 2.9, "Al181–O211": 2.77, "Al192–O255": 2.53, "Al201–O251": 2.78}}, {"eV_higher": 0.66, "net_spin_moment_mu_B": 0, "new_bonds_angstrom": {"As92–O112": 1.77, "Al137–O227": 1.89, "Al147–O211": 2.07, "Al172–O222": 2.1, "Al175–O251": 2.14, "O211–Al224": 2.03}, "broken_bonds_angstrom": {"O110–Al192": 3.12, "O112–Al137": 4.11, "O160–Al217": 2.73, "Al181–O211": 3.12, "Al201–O237": 3.04, "Al201–O251": 3.4, "O227–Al247": 3.24}}, {"eV_higher": 0.7, "net_spin_moment_mu_B": 0, "new_bonds_angstrom": {"As91–As92": 2.57, "As92–O112": 1.74, "Al137–O227": 1.96, "Al172–O222": 1.87}, "broken_bonds_angstrom": {"Ga84–As92": 2.89, "As92–Ga103": 3.46, "O110–Al192": 3.15, "O112–Al137": 3.15, "O116–Al172": 2.75, "O160–Al217": 2.61, "Al201–O251": 2.9}}, {"eV_higher": 0.79, "net_spin_moment_mu_B": 0, "new_bonds_angstrom": {"As91–As92": 2.58, "As92–O112": 1.73, "Al137–O227": 1.95}, "broken_bonds_angstrom": {"As92–Ga103": 3.52, "O112–Al137": 3.19, "O160–Al217": 2.62, "Al201–O237": 2.53, "Al201–O251": 3.07}}]}}, {"charge": "0", "formation_energy_eV": {"HSE06": 3.06, "HISS": 3.15, "r²SCAN": 3.13}, "in_HSE06": {"net_spin_moment_mu_B": 1, "atoms": [{"atom": "O112", "bonds_angstrom": {"As92": 1.757, "Al201": 1.764}, "bond_angles_degrees": [140.6], "iao_charge": -0.84, "iao_charge_in_the_clean_stack": -0.86}, {"atom": "O107", "bonds_angstrom": {"Al172": 1.711, "Ga99": 1.792}, "bond_angles_degrees": [128.7], "iao_charge": -0.88, "iao_charge_in_the_clean_stack": -0.81}, {"atom": "O222", "bonds_angstrom": {"Al201": 1.755, "Al215": 1.784, "Al172": 2.144}, "bond_angles_degrees": [89.5, 122.6, 142.9], "iao_charge": -0.91, "iao_charge_in_the_clean_stack": -0.87}, {"atom": "As91", "bonds_angstrom": {"Ga97": 2.401, "Ga82": 2.419, "Ga83": 2.44}, "bond_angles_degrees": [105.4, 111.9, 122.8], "iao_charge": 0.06, "iao_charge_in_the_clean_stack": -0.13}, {"atom": "As92", "bonds_angstrom": {"O112": 1.757, "Ga103": 2.419, "Ga87": 2.456, "Ga84": 2.543}, "bond_angles_degrees": [101.5, 104.4, 106.5, 109.0, 113.5, 120.6], "iao_charge": 0.52, "iao_charge_in_the_clean_stack": -0.12}, {"atom": "O110", "bonds_angstrom": {"Al181": 1.727, "Ga98": 1.78}, "bond_angles_degrees": [149.0], "iao_charge": -0.89, "iao_charge_in_the_clean_stack": -0.82}, {"atom": "Al192", "bonds_angstrom": {"O189": 1.788, "O168": 1.812, "O111": 1.828, "O135": 1.841}, "bond_angles_degrees": [84.0, 84.6, 90.7, 103.7, 104.5, 171.8], "iao_charge": 1.33, "iao_charge_in_the_clean_stack": 1.28}, {"atom": "Al137", "bonds_angstrom": {"O251": 1.836, "O179": 1.837, "O106": 1.873, "O227": 1.89, "O211": 1.92}, "iao_charge": 1.3, "iao_charge_in_the_clean_stack": 1.29}], "distances_across_the_defect_angstrom": {"O112–As92": 1.76, "O107–O222": 2.9, "O112–O222": 2.94, "O112–As91": 3.0, "O112–O107": 3.05, "O107–As91": 3.4}, "new_bonds_angstrom": {"As92–O112": 1.76, "Al137–O227": 1.89, "Al147–O211": 2.03, "Al172–O222": 2.14, "Al175–O251": 2.2, "O211–Al224": 2.02}, "broken_bonds_angstrom": {"O110–Al192": 3.17, "O112–Al137": 4.05, "O160–Al217": 2.72, "Al181–O211": 3.13, "Al192–O255": 2.42, "Al201–O237": 3.05, "Al201–O251": 3.4, "O227–Al247": 3.21}, "largest_move_of_a_host_atom_angstrom": {"within 5 Å": 1.91, "beyond": 0.87}, "hirshfeld_spins": {"As91": 0.62}, "hyperfine_couplings_MHz": [{"atom": "As91", "isotope": "As-75", "isotropic": 285.0, "principal_values": [60.7, 61.1, 733.4]}, {"atom": "Ga97", "isotope": "Ga-69", "isotropic": -90.1, "principal_values": [-92.4, -92.1, -86.0]}, {"atom": "As73", "isotope": "As-75", "isotropic": 53.4, "principal_values": [33.9, 35.7, 90.7]}, {"atom": "As80", "isotope": "As-75", "isotropic": 48.8, "principal_values": [30.6, 32.4, 83.4]}], "localised_orbitals": [{"eV": 0.82, "spin": "down", "filling": 0.0, "share_on_the_near_atoms": 0.62, "largest_shares": {"As91": 0.49}}], "included_correction_for_periodic_images_eV": 0.0, "near_atoms_angstrom": {"O112": [0.83, 0.04, -0.72], "Al201": [0.87, 0.6, 0.96], "O222": [-0.68, 1.21, 1.53], "O107": [-1.89, -1.02, 0.14], "As92": [1.52, -1.21, -1.75], "O227": [1.54, -0.71, 2.03], "Al172": [-2.53, 0.21, 1.13], "As91": [-1.4, 1.47, -2.12], "O113": [2.08, 2.06, 0.84], "O135": [-0.79, -2.17, 2.65], "O109": [-2.95, 1.92, 0.77], "Al215": [-1.57, 2.72, 1.86], "Ga99": [-2.62, -2.6, -0.29], "Al150": [0.96, -2.19, 3.06], "Ga103": [3.0, -2.51, -0.35], "O234": [-2.63, -0.06, 2.95], "Ga97": [-2.57, 2.99, -0.67], "O106": [3.96, -1.06, 0.48], "Ga84": [0.0, -2.78, -3.05], "Al137": [3.4, -0.93, 2.26], "Ga83": [-2.92, -0.11, -3.2], "Ga87": [3.02, 0.11, -3.18], "Ga82": [0.16, 2.84, -3.36], "O251": [3.6, 0.75, 2.98], "O111": [-2.92, -3.58, 1.3], "Al192": [-1.6, -3.82, 2.54], "O211": [2.77, -2.41, 3.31], "Ga98": [-0.14, 5.27, -0.21], "O110": [0.81, -5.2, 1.02], "O189": [-2.35, -3.37, 4.1], "O179": [4.99, -1.73, 2.72], "Al181": [1.83, -5.25, 2.41], "O168": [-2.29, -5.49, 2.67]}}, "higher_forms_without_the_electronic_search": {"r²SCAN": [{"eV_higher": 0.62, "net_spin_moment_mu_B": 1, "new_bonds_angstrom": {"Ga84–H115": 1.56, "Ga87–Ga103": 2.58, "As91–As92": 2.56, "As92–O107": 1.87, "As92–O112": 1.72, "Al147–O211": 2.23, "Al172–O222": 2.03, "O234–Al246": 2.16}, "broken_bonds_angstrom": {"Ga84–As92": 3.48, "Ga87–As92": 3.98, "As92–Ga103": 3.22, "Ga103–H115": 2.28, "O112–Al137": 3.31, "Al141–O214": 2.42, "Al181–O211": 2.76, "Al192–O255": 2.52, "Al201–O251": 2.95}}, {"eV_higher": 1.04, "net_spin_moment_mu_B": 1, "new_bonds_angstrom": {"As92–O112": 1.86}, "broken_bonds_angstrom": {"Ga84–As92": 3.67, "O160–Al217": 2.55, "Al201–O251": 2.64}}]}}, {"charge": "−1", "formation_energy_eV": {"HSE06": 3.09, "HISS": 3.45, "r²SCAN": 2.94}, "in_HSE06": {"net_spin_moment_mu_B": 0, "atoms": [{"atom": "O112", "bonds_angstrom": {"Al201": 1.778, "Ga103": 1.853, "Al137": 1.952}, "bond_angles_degrees": [107.1, 119.0, 131.8], "iao_charge": -0.84, "iao_charge_in_the_clean_stack": -0.86}, {"atom": "O107", "bonds_angstrom": {"Al172": 1.788, "Ga99": 1.925, "Ga103": 1.964}, "bond_angles_degrees": [110.8, 118.7, 126.6], "iao_charge": -0.8, "iao_charge_in_the_clean_stack": -0.81}, {"atom": "O222", "bonds_angstrom": {"Al201": 1.753, "Al215": 1.774, "Al172": 2.096}, "bond_angles_degrees": [90.7, 130.0, 138.8], "iao_charge": -0.91, "iao_charge_in_the_clean_stack": -0.87}, {"atom": "As91", "bonds_angstrom": {"Ga82": 2.436, "Ga83": 2.459, "Ga97": 2.553, "As92": 2.568}, "bond_angles_degrees": [95.5, 99.9, 101.5, 103.1, 121.4, 138.2], "iao_charge": -0.03, "iao_charge_in_the_clean_stack": -0.13}, {"atom": "As92", "bonds_angstrom": {"Ga103": 2.411, "Ga87": 2.548, "Ga84": 2.548, "As91": 2.568}, "bond_angles_degrees": [96.5, 100.0, 107.8, 108.9, 111.7, 129.9], "iao_charge": 0.0, "iao_charge_in_the_clean_stack": -0.12}, {"atom": "As93", "bonds_angstrom": {"Ga102": 2.392, "Ga85": 2.404, "Ga88": 2.41}, "bond_angles_degrees": [96.1, 101.7, 104.6], "iao_charge": -0.17, "iao_charge_in_the_clean_stack": -0.12}, {"atom": "Ga103", "bonds_angstrom": {"H115": 1.551, "O112": 1.853, "O107": 1.964, "As92": 2.411}, "bond_angles_degrees": [98.5, 104.7, 105.0, 111.7, 114.1, 122.5], "iao_charge": 0.65, "iao_charge_in_the_clean_stack": 0.43}, {"atom": "O106", "bonds_angstrom": {"Al137": 1.746, "Ga104": 1.767}, "bond_angles_degrees": [134.3], "iao_charge": -0.87, "iao_charge_in_the_clean_stack": -0.78}], "distances_across_the_defect_angstrom": {"As91–As92": 2.57, "O112–O222": 2.87, "O107–O222": 2.9, "O107–As92": 3.33, "O112–O107": 3.35, "O112–As92": 3.39}, "new_bonds_angstrom": {"As91–As92": 2.57, "Ga103–O107": 1.96, "Ga103–O112": 1.85, "Al147–O211": 2.11, "Al172–O222": 2.1}, "broken_bonds_angstrom": {"As93–Ga103": 5.0, "Ga103–O106": 3.79, "O110–Al192": 3.15, "Al181–O211": 2.72, "Al201–O251": 2.57}, "largest_move_of_a_host_atom_angstrom": {"within 5 Å": 3.04, "beyond": 0.91}, "localised_orbitals": [{"eV": 1.6, "spin": "both", "filling": 0.0, "share_on_the_near_atoms": 0.51, "largest_shares": {"As92": 0.18, "As91": 0.18, "Ga97": 0.13, "As94": 0.08}}], "included_correction_for_periodic_images_eV": 0.06, "near_atoms_angstrom": {"Ga103": [0.41, -1.36, 0.19], "O107": [-1.53, -1.03, 0.26], "O112": [1.61, -0.42, 1.24], "O222": [-0.64, 1.28, 1.77], "As92": [0.82, -0.61, -2.06], "Al201": [1.03, 0.96, 2.2], "Al172": [-2.37, 0.21, 1.24], "As91": [-1.0, 1.19, -2.28], "H115": [0.56, -2.89, 0.39], "O113": [2.07, 2.5, 0.98], "O109": [-2.8, 1.85, 0.7], "O135": [-0.74, -2.04, 2.73], "Ga99": [-2.51, -2.59, -0.3], "Ga97": [-2.26, 2.81, -0.76], "Al215": [-1.58, 2.78, 1.88], "O227": [1.05, -0.2, 3.65], "Al150": [0.95, -1.96, 3.32], "O234": [-2.58, 0.0, 3.03], "Al137": [3.38, -0.88, 1.91], "Ga84": [-0.02, -2.72, -3.22], "O106": [4.15, -0.79, 0.34], "Ga87": [2.97, 0.26, -3.12], "Ga83": [-2.81, -0.08, -3.36], "Ga82": [0.24, 2.9, -3.48], "Ga104": [-5.54, -0.45, -0.21], "As93": [4.12, -4.05, -1.79], "Ga85": [2.91, -5.54, -3.23], "Ga88": [-5.66, -2.93, -3.25], "Ga102": [5.51, 5.61, -0.8]}}, "change of HSE06's formation energy in a cell of twice the area, eV": 0.14, "higher_forms_without_the_electronic_search": {"HSE06": [{"eV_higher": 0.16, "net_spin_moment_mu_B": 0, "new_bonds_angstrom": {"As91–As92": 2.6, "Ga103–O112": 1.84, "Al142–O227": 2.25, "Al147–O211": 1.96, "O182–Al231": 1.95, "O234–Al246": 2.15}, "broken_bonds_angstrom": {"As93–Ga103": 3.85, "O113–Al201": 2.78, "Al181–O211": 2.92, "O182–Al224": 2.68, "Al192–O255": 2.74, "Al201–O251": 2.82}}], "r²SCAN": [{"eV_higher": 0.13, "net_spin_moment_mu_B": 0, "new_bonds_angstrom": {"As91–As92": 2.67, "Ga103–O112": 1.84, "Al147–O211": 1.97, "O182–Al231": 1.95, "O234–Al246": 2.16}, "broken_bonds_angstrom": {"As93–Ga103": 3.82, "O113–Al201": 2.78, "Al181–O211": 2.92, "O182–Al224": 2.69, "Al192–O255": 2.72, "Al201–O251": 2.84}}, {"eV_higher": 0.18, "net_spin_moment_mu_B": 0, "new_bonds_angstrom": {"As91–As92": 2.67, "Ga103–O112": 1.84, "Al147–O211": 2.01, "Al172–O222": 2.26, "O234–Al246": 2.18}, "broken_bonds_angstrom": {"As93–Ga103": 3.76, "O113–Al201": 2.67, "O160–Al217": 2.51, "Al181–O211": 2.86, "Al192–O255": 2.58, "Al201–O251": 2.83}}, {"eV_higher": 0.21, "net_spin_moment_mu_B": 0, "new_bonds_angstrom": {"As91–As92": 2.69, "Ga103–O112": 1.88, "O112–Al150": 2.1, "O211–Al224": 2.06, "O234–Al246": 2.2}, "broken_bonds_angstrom": {"As93–Ga103": 3.77, "O110–Al192": 3.31, "Al150–O255": 2.48, "Al181–O211": 2.95, "Al201–O251": 2.63}}, {"eV_higher": 0.25, "net_spin_moment_mu_B": 0, "new_bonds_angstrom": {"As91–As92": 2.69, "Ga103–O112": 1.84, "Al147–O211": 2.08, "Al172–O222": 1.87}, "broken_bonds_angstrom": {"As93–Ga103": 3.69, "O116–Al172": 2.66, "Al181–O211": 2.66, "Al201–O251": 2.58}}, {"eV_higher": 0.28, "net_spin_moment_mu_B": 0, "new_bonds_angstrom": {"As91–As92": 2.53, "Ga97–O107": 1.96, "Ga97–O112": 1.94, "Ga97–O222": 1.93, "Ga103–O112": 1.86, "Al137–O227": 1.99}, "broken_bonds_angstrom": {"As93–Ga103": 3.62, "As94–Ga97": 5.27, "Ga97–O108": 3.63, "O112–Al137": 3.02, "O160–Al217": 2.58, "Al201–O251": 2.6}}, {"eV_higher": 0.31, "net_spin_moment_mu_B": 0, "new_bonds_angstrom": {"As91–As92": 2.66, "Ga103–O112": 1.87, "Al147–O211": 2.12, "Al172–O222": 1.84}, "broken_bonds_angstrom": {"As93–Ga103": 3.69, "O110–Al192": 2.95, "O116–Al172": 2.92, "Al137–O211": 2.83, "Al150–O255": 2.43}}, {"eV_higher": 0.34, "net_spin_moment_mu_B": 0, "new_bonds_angstrom": {"As92–O112": 1.74, "Al137–O227": 1.9, "Al147–O211": 2.01, "Al172–O222": 2.19, "O211–Al224": 2.06}, "broken_bonds_angstrom": {"O112–Al137": 3.88, "O160–Al217": 2.66, "Al181–O211": 3.07, "Al192–O255": 2.43, "Al201–O237": 3.03, "Al201–O251": 3.4, "O227–Al247": 3.04}}, {"eV_higher": 0.42, "net_spin_moment_mu_B": 0, "new_bonds_angstrom": {"As91–As92": 2.54, "Ga97–O222": 1.92, "Ga103–O112": 1.85, "Al147–O211": 2.09}, "broken_bonds_angstrom": {"As93–Ga103": 3.47, "As94–Ga97": 4.15, "Al181–O211": 2.67}}]}}, {"charge": "−2", "formation_energy_eV": {"HSE06": 4.12, "HISS": 4.58, "r²SCAN": 3.64}, "in_HSE06": {"net_spin_moment_mu_B": 1, "atoms": [{"atom": "O112", "bonds_angstrom": {"Al201": 1.758, "Ga103": 1.876, "Al137": 1.886}, "bond_angles_degrees": [91.0, 111.5, 157.1], "iao_charge": -0.87, "iao_charge_in_the_clean_stack": -0.86}, {"atom": "O107", "bonds_angstrom": {"Al172": 1.704, "Ga99": 1.8}, "bond_angles_degrees": [125.5], "iao_charge": -0.89, "iao_charge_in_the_clean_stack": -0.81}, {"atom": "O222", "bonds_angstrom": {"Al201": 1.708, "Al215": 1.735}, "bond_angles_degrees": [140.0], "iao_charge": -0.94, "iao_charge_in_the_clean_stack": -0.87}, {"atom": "As91", "bonds_angstrom": {"Ga82": 2.412, "Ga97": 2.441, "Ga83": 2.452}, "bond_angles_degrees": [95.9, 103.5, 115.0], "iao_charge": -0.06, "iao_charge_in_the_clean_stack": -0.13}, {"atom": "As92", "bonds_angstrom": {"Ga103": 2.365, "Ga87": 2.424, "Ga84": 2.446}, "bond_angles_degrees": [100.7, 108.4, 115.8], "iao_charge": -0.1, "iao_charge_in_the_clean_stack": -0.12}, {"atom": "As93", "bonds_angstrom": {"Ga102": 2.385, "Ga85": 2.397, "Ga88": 2.404}, "bond_angles_degrees": [95.1, 103.1, 106.6], "iao_charge": -0.18, "iao_charge_in_the_clean_stack": -0.12}, {"atom": "Ga103", "bonds_angstrom": {"H115": 1.563, "O112": 1.876, "O106": 1.957, "As92": 2.365}, "bond_angles_degrees": [80.4, 108.9, 109.4, 109.7, 118.5, 122.9], "iao_charge": 0.61, "iao_charge_in_the_clean_stack": 0.43}, {"atom": "O113", "bonds_angstrom": {"Al175": 1.696, "Ga101": 1.847}, "bond_angles_degrees": [110.4], "iao_charge": -0.86, "iao_charge_in_the_clean_stack": -0.85}], "distances_across_the_defect_angstrom": {"As91–As92": 3.05, "O112–O222": 3.08, "O107–O222": 3.15, "O107–As91": 3.24, "O112–As92": 3.48, "O107–As92": 3.76}, "new_bonds_angstrom": {"Ga103–O112": 1.88, "Al147–O211": 1.98, "O234–Al246": 2.21}, "broken_bonds_angstrom": {"As93–Ga103": 3.52, "O113–Al201": 2.36, "O160–Al217": 2.57, "Al181–O211": 2.87, "Al192–O255": 2.58, "Al201–O251": 2.75}, "largest_move_of_a_host_atom_angstrom": {"within 5 Å": 1.46, "beyond": 0.46}, "hirshfeld_spins": {"As92": 0.29, "As91": 0.26, "Ga97": 0.07, "As94": 0.06}, "hyperfine_couplings_MHz": [{"atom": "As91", "isotope": "As-75", "isotropic": 862.1, "principal_values": [772.8, 786.3, 1027.3]}, {"atom": "As92", "isotope": "As-75", "isotropic": 664.7, "principal_values": [562.1, 565.2, 866.7]}, {"atom": "Ga97", "isotope": "Ga-69", "isotropic": 245.7, "principal_values": [224.8, 228.9, 283.4]}, {"atom": "As94", "isotope": "As-75", "isotropic": 44.8, "principal_values": [20.5, 24.6, 89.4]}], "localised_orbitals": [{"eV": -2.43, "spin": "down", "filling": 1.0, "share_on_the_near_atoms": 0.34, "largest_shares": {"O222": 0.2, "O107": 0.04}}, {"eV": 0.5, "spin": "up", "filling": 1.0, "share_on_the_near_atoms": 0.54, "largest_shares": {"As92": 0.22, "As91": 0.21, "As93": 0.06, "Ga97": 0.06}}, {"eV": 1.4, "spin": "down", "filling": 0.0, "share_on_the_near_atoms": 0.58, "largest_shares": {"As92": 0.24, "As91": 0.22, "Ga97": 0.08, "As94": 0.05}}], "included_correction_for_periodic_images_eV": 0.17, "near_atoms_angstrom": {"O107": [-1.92, -1.01, 0.15], "O112": [1.8, -0.44, 1.27], "O222": [-0.66, 1.32, 1.84], "Al201": [0.94, 0.81, 2.15], "As92": [1.09, -0.87, -2.11], "As91": [-1.09, 1.26, -2.0], "Ga103": [2.17, -1.62, -0.14], "Al172": [-2.72, 0.17, 1.07], "O113": [2.09, 2.43, 0.88], "O135": [-0.65, -2.2, 2.63], "O109": [-2.89, 1.9, 0.74], "H115": [1.92, -3.09, 0.34], "Ga99": [-2.62, -2.59, -0.38], "Al215": [-1.63, 2.76, 1.9], "O227": [1.06, -0.28, 3.65], "Ga97": [-2.4, 2.89, -0.74], "O234": [-2.76, -0.14, 2.89], "Al150": [0.99, -2.08, 3.35], "Al137": [3.45, -0.85, 2.09], "O106": [3.99, -1.11, 0.34], "Ga83": [-2.77, -0.02, -3.22], "Ga84": [0.08, -2.81, -3.22], "Ga82": [0.12, 2.88, -3.31], "Ga101": [3.07, 3.1, -0.53], "Ga87": [2.95, 0.16, -3.27], "Al175": [2.59, 3.14, 2.34], "As93": [4.07, -4.0, -1.89], "Ga85": [2.85, -5.56, -3.24], "Ga88": [5.64, -2.92, -3.36], "Ga102": [5.4, -5.66, -0.81]}}, "higher_forms_without_the_electronic_search": {"HSE06": [{"eV_higher": 0.07, "net_spin_moment_mu_B": 1, "new_bonds_angstrom": {"O112–Al150": 1.84, "Al147–O211": 2.14, "Al172–O222": 1.85}, "broken_bonds_angstrom": {"O116–Al172": 2.93, "Al137–O211": 2.98, "Al150–O241": 2.69, "Al150–O255": 3.01, "O208–Al240": 2.45}}, {"eV_higher": 0.28, "net_spin_moment_mu_B": 1, "new_bonds_angstrom": {"O112–Al150": 1.86, "Al142–O227": 1.92, "O182–Al231": 1.83, "O211–Al224": 2.02}, "broken_bonds_angstrom": {"O110–Al192": 3.28, "Al150–O241": 2.31, "Al150–O255": 2.76, "O160–Al217": 2.59, "O177–Al231": 2.62, "Al181–O211": 3.06, "O182–Al224": 2.65, "Al201–O227": 2.58, "Al201–O251": 2.75}}], "r²SCAN": [{"eV_higher": 0.05, "net_spin_moment_mu_B": 1, "new_bonds_angstrom": {"O112–Al150": 1.84, "Al147–O211": 2.13, "Al172–O222": 1.85}, "broken_bonds_angstrom": {"O116–Al172": 2.9, "Al137–O211": 3.0, "Al150–O241": 2.71, "Al150–O255": 3.03, "O208–Al240": 2.47, "Al247–O251": 2.41}}, {"eV_higher": 0.2, "net_spin_moment_mu_B": 1, "new_bonds_angstrom": {"Ga103–O107": 1.95, "Ga103–O112": 1.9, "O112–Al150": 2.09, "Al172–O222": 2.07, "O211–Al224": 2.16}, "broken_bonds_angstrom": {"As93–Ga103": 4.92, "Ga103–O106": 3.8, "O110–Al192": 3.42, "Al150–O255": 2.54, "Al181–O211": 2.93, "Al201–O251": 2.57}}, {"eV_higher": 0.29, "net_spin_moment_mu_B": 1, "new_bonds_angstrom": {"O112–Al150": 1.85, "Al142–O227": 1.92, "O182–Al231": 1.83, "O211–Al224": 2.03}, "broken_bonds_angstrom": {"O110–Al192": 3.28, "Al150–O241": 2.35, "Al150–O255": 2.78, "O160–Al217": 2.6, "O177–Al231": 2.63, "Al181–O211": 3.05, "O182–Al224": 2.65, "Al201–O227": 2.61, "Al201–O251": 2.78}}, {"eV_higher": 0.79, "net_spin_moment_mu_B": 1, "new_bonds_angstrom": {"Ga97–O222": 1.99, "Ga103–O112": 1.97, "O112–Al150": 2.11, "O211–Al224": 2.02}, "broken_bonds_angstrom": {"As93–Ga103": 3.33, "As94–Ga97": 3.95, "Al150–O255": 2.48, "O160–Al217": 2.55, "Al181–O211": 2.92}}]}}, {"charge": "−3", "formation_energy_eV": {"HSE06": 4.98, "HISS": 5.59, "r²SCAN": 4.3}, "in_HSE06": {"net_spin_moment_mu_B": 0, "atoms": [{"atom": "O112", "bonds_angstrom": {"Al137": 1.776, "Al150": 1.827, "Al201": 1.882}, "bond_angles_degrees": [96.7, 103.8, 104.9], "iao_charge": -0.9, "iao_charge_in_the_clean_stack": -0.86}, {"atom": "O107", "bonds_angstrom": {"Al172": 1.688, "Ga99": 1.791}, "bond_angles_degrees": [141.6], "iao_charge": -0.88, "iao_charge_in_the_clean_stack": -0.81}, {"atom": "O222", "bonds_angstrom": {"Al201": 1.788, "Al215": 1.844, "Al172": 1.856}, "bond_angles_degrees": [91.2, 133.6, 135.1], "iao_charge": -0.9, "iao_charge_in_the_clean_stack": -0.87}, {"atom": "As91", "bonds_angstrom": {"Ga97": 2.377, "Ga82": 2.381, "Ga83": 2.423}, "bond_angles_degrees": [96.5, 102.9, 110.0], "iao_charge": -0.17, "iao_charge_in_the_clean_stack": -0.13}, {"atom": "As92", "bonds_angstrom": {"Ga103": 2.383, "Ga84": 2.403, "Ga87": 2.411}, "bond_angles_degrees": [95.1, 102.5, 108.4], "iao_charge": -0.15, "iao_charge_in_the_clean_stack": -0.12}, {"atom": "O116", "bonds_angstrom": {"Al246": 1.738, "Ga104": 1.808}, "bond_angles_degrees": [135.6], "iao_charge": -0.87, "iao_charge_in_the_clean_stack": -0.84}, {"atom": "Al172", "bonds_angstrom": {"O107": 1.688, "O109": 1.791, "O234": 1.839, "O222": 1.856}, "bond_angles_degrees": [86.2, 95.0, 105.6, 116.3, 121.5, 125.2], "iao_charge": 1.32, "iao_charge_in_the_clean_stack": 1.33}, {"atom": "Al137", "bonds_angstrom": {"O106": 1.774, "O112": 1.776, "O179": 1.782, "O251": 1.783}, "bond_angles_degrees": [95.0, 98.6, 99.0, 99.7, 132.7, 138.8], "iao_charge": 1.33, "iao_charge_in_the_clean_stack": 1.29}], "distances_across_the_defect_angstrom": {"O112–O222": 3.04, "O107–O222": 3.09, "O107–As91": 3.17, "O112–As92": 3.26, "As91–As92": 3.44, "O107–As92": 3.66}, "new_bonds_angstrom": {"O112–Al150": 1.83, "Al147–O211": 2.13, "Al172–O222": 1.86}, "broken_bonds_angstrom": {"O116–Al172": 2.9, "Al137–O211": 2.97, "Al150–O241": 2.7, "Al150–O255": 3.02, "O208–Al240": 2.47}, "largest_move_of_a_host_atom_angstrom": {"within 5 Å": 0.97, "beyond": 0.54}, "localised_orbitals": [{"eV": 0.66, "spin": "both", "filling": 1.0, "share_on_the_near_atoms": 0.56, "largest_shares": {"As92": 0.24, "As91": 0.21, "As93": 0.06, "As94": 0.05}}], "included_correction_for_periodic_images_eV": 0.41, "near_atoms_angstrom": {"O107": [-1.73, -0.96, 0.18], "O222": [-0.49, 1.38, 1.78], "Al172": [-1.94, 0.35, 1.23], "O112": [1.79, -0.59, 1.41], "As91": [-0.99, 1.34, -1.87], "As92": [1.36, -1.18, -1.76], "Al201": [1.23, 1.06, 2.12], "Al150": [1.07, -1.64, 2.73], "O135": [-0.61, -2.09, 2.56], "O113": [2.09, 2.49, 1.03], "O109": [-2.72, 1.9, 0.79], "Ga99": [-2.49, -2.52, -0.27], "Al215": [-1.56, 2.87, 1.93], "O227": [1.09, -0.12, 3.64], "Ga97": [-2.33, 2.93, -0.72], "O234": [-2.52, -0.04, 2.92], "Ga103": [2.99, -2.52, -0.66], "Al137": [3.54, -0.62, 1.72], "Ga83": [-2.62, 0.11, -3.18], "Ga84": [0.24, -2.77, -3.16], "O106": [4.11, -1.12, 0.12], "Ga87": [2.95, 0.03, -3.11], "Ga82": [0.15, 2.9, -3.26], "O251": [3.54, 0.84, 2.74], "O116": [-4.66, -0.66, 1.24], "Ga104": [-5.52, -0.47, -0.34], "O179": [4.58, -1.66, 2.72], "Al246": [-5.13, -0.95, 2.89]}}, "change of HSE06's formation energy in a cell of twice the area, eV": 0.07, "higher_forms_without_the_electronic_search": {"HSE06": [{"eV_higher": 0.27, "net_spin_moment_mu_B": 0, "new_bonds_angstrom": {"O112–Al150": 1.83, "Al142–O227": 1.9, "O182–Al231": 1.82, "O211–Al224": 2.02}, "broken_bonds_angstrom": {"O110–Al192": 3.19, "Al150–O241": 2.42, "Al150–O255": 2.81, "O160–Al217": 2.67, "O177–Al231": 2.65, "Al181–O211": 3.06, "O182–Al224": 2.65, "Al201–O227": 2.68, "Al201–O251": 2.81}}], "r²SCAN": [{"eV_higher": 0.3, "net_spin_moment_mu_B": 0, "new_bonds_angstrom": {"O112–Al150": 1.83, "Al142–O227": 1.9, "O182–Al231": 1.83, "O211–Al224": 2.02}, "broken_bonds_angstrom": {"O110–Al192": 3.18, "Al150–O241": 2.44, "Al150–O255": 2.82, "O160–Al217": 2.68, "O177–Al231": 2.65, "Al181–O211": 3.05, "O182–Al224": 2.65, "Al201–O227": 2.7, "Al201–O251": 2.83}}, {"eV_higher": 0.43, "net_spin_moment_mu_B": 0, "new_bonds_angstrom": {"O112–Al150": 1.89, "Al142–O227": 2.11, "Al147–O211": 2.18, "O211–Al224": 2.07, "O234–Al246": 2.26}, "broken_bonds_angstrom": {"Al150–O255": 2.58, "Al181–O211": 2.92, "Al201–O251": 2.68}}, {"eV_higher": 1.11, "net_spin_moment_mu_B": 0, "new_bonds_angstrom": {"Ga103–O107": 2.01, "Ga103–O112": 1.95, "O112–Al150": 2.0, "Al142–O227": 2.26, "Al172–O222": 2.08, "O182–Al231": 1.86, "O211–Al224": 2.07}, "broken_bonds_angstrom": {"As93–Ga103": 4.74, "Ga103–O106": 3.75, "O110–Al192": 3.41, "Al150–O255": 2.53, "O177–Al231": 2.61, "Al181–O211": 3.05, "O182–Al224": 2.65, "Al201–O251": 2.61}}]}}], "to_add_to_HSE06's_formation_energies_eV": {"with Ga from GaAs that is in equilibrium with the element As": -0.93}, "charges_tried_and_not_held": {"r²SCAN": {"+4": "a hole lay in the stack's own filled states, wholly or in part", "+3": "a hole lay in the stack's own filled states, wholly or in part"}}, "agreement_of_the_functionals": {"formation_energies_of_one_sign": "5 of 5"}, "run_times": ["r²SCAN relaxation in our DFT code, 48 runs (256 to 257 atoms): 99 to 1,814 s each on 16 vCPUs (AMD EPYC, AMD EPYC 9755, Intel Xeon, Intel Xeon 6975P-C).", "search of the defect's forms with the learned potential PET-MAD, 2 runs (256 atoms): 357 to 482 s each on 16 vCPUs (AMD EPYC).", "r²SCAN single point with a search for lower states in our DFT code, 5 runs (256 to 257 atoms): 109 to 250 s each on 32 vCPUs (AMD EPYC, AMD EPYC 9755).", "r²SCAN rough single points on the proposed forms in our DFT code, 5 runs (256 atoms): 142 to 278 s each on 16 vCPUs (AMD EPYC, Intel Xeon).", "relaxations with a learned potential, and not DFT, 9 runs (256 atoms): 5 to 18 s each on one shared H100.", "r²SCAN relaxation in our DFT code, 13 runs (256 to 257 atoms): 14 to 34 s each on one H100.", "r²SCAN single point with a search for lower states in our DFT code, 5 runs (256 atoms): 15 to 18 s each on one H100.", "HSE06 relaxation in our DFT code, 2 runs (257 to 514 atoms): 25 to 57 s each on one H200.", "HSE06 single point with a search for lower states in our DFT code (257 atoms): 46 s on one H200.", "HSE06 relaxation in our DFT code, 19 runs (256 to 513 atoms): 21 to 187 s each on one H100.", "HSE06 single point with a search for lower states in our DFT code, 13 runs (256 atoms): 48 to 63 s each on one H100.", "HISS single point with a search for lower states in our DFT code, 5 runs (256 atoms): 64 to 95 s each on one H100.", "HISS single point with a search for lower states in our DFT code (257 atoms): 120 s on one H200.", "TASK single point with a search for lower states in our DFT code, 5 runs (256 atoms): 14 to 23 s each on one H100.", "TASK single point with a search for lower states in our DFT code (257 atoms): 106 s on 32 vCPUs (AMD EPYC)."]}